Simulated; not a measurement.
{"formula": "Cs2NaC6N9", "space_group": "P6_3/m", "property": "effective masses", "method": {"name": "r²SCAN without spin–orbit coupling or phonons, as the bare bands' conductivity masses, averaged over each edge's carriers at 300 K", "program": "The DFT code and BoltzTraP2 26.3.1", "known_error": "We have no test on bands as narrow as its holes', whose masses depend strongly on the functional, and whose real carriers often hop as small polarons, while in our tests the electrons' masses of 12 semiconductors were 8% off HSE06's."}, "notes": ["A carrier's mass is the harmonic mean over directions.", "The distance to the next band is the least at one k-point, among the states within 0.1 eV of the edge.", "A density-of-states mass gives the effective density of states at 300 K, and can lie under the conductivity mass where a band isn't parabolic.", "Values are capped at 50 mₑ. A heavier mass is only rough, and the interpolation's noise can make it far too light.", "The remaining notes are on the crystal's structure and ground state.", "The gap in r²SCAN is typically 20 to 30% too narrow, by our tests."], "structure": {"cell": {"a": 7.01, "c": 14.721}, "sites": [["Cs", "4f", "1/3", "2/3", 0.0716], ["Na", "2b", 0, 0, 0], ["C", "12i", 0.1442, 0.3403, 0.6726], ["N", "6h", 0.357, 0.2907, 0.25], ["N", "12i", 0.13, 0.8025, 0.5984]], "relaxed_in": "r²SCAN", "starting_structure": "a calculated one from the Materials Project"}, "values": {"electron_mass_mₑ": 0.82, "electron_masses_by_direction_mₑ": {"in the ab plane": 0.8, "along c": 0.88}, "electron_density_of_states_mass_mₑ": 0.81, "effective_density_of_conduction_states_at_300_K_per_cm3": 1.8e+19, "conduction_bottom_at": "Γ", "distance_to_the_next_conduction_band_eV": 0.2, "hole_mass_mₑ": "over 50", "hole_masses_by_direction_mₑ": {"in the ab plane": "over 50", "along c": "over 50"}, "hole_density_of_states_mass_mₑ": 32, "effective_density_of_valence_states_at_300_K_per_cm3": 4.5e+21, "valence_top_at": "K", "distance_to_the_next_valence_band_eV": 0.0}, "ground_state": {"method": "r²SCAN", "program": "dft", "energy_above_hull_meV_per_atom": 118, "magnetic_order": "none"}, "notes_on_the_results": {"notes": ["Holes, whose edge lies at K: 51 mₑ in the ab plane and 460 along c, with a harmonic mean of 73. Their density-of-states mass, with all bands and valleys, is 31.9 mₑ. Two bands meet at the edge."]}, "run_times": {"this_property": ["r²SCAN single point with band energies, 6 runs (36 atoms, 32 k-points): from 12 s (bands at 16 k-points) to 49 s (bands at 320 k-points) on 16 vCPUs (AMD EPYC), summing to 2.8 min.", "r²SCAN single point with band energies (36 atoms, 32 k-points, bands at 1 k-point): 18 s on 4 vCPUs (AMD EPYC).", "BoltzTraP2, band interpolation and Boltzmann transport (36 atoms, 9 bands, 155 irreducible k-points): 13 s on 4 vCPUs (AMD EPYC).", "Together these used 47 vCPU-minutes."]}}